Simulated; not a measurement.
{"formula": "Ba4Ga4SnSe12", "space_group": "P-42_1c", "property": "relaxed structure and ground state", "method": {"name": "HSE06", "program": "VASP 6.6.1", "in_general": "The crystal is relaxed with density functional theory in VASP, a plane-wave PAW code, using HSE06, a hybrid functional with a quarter of exact exchange at short range, with spin. DFT starts from a learned potential's guess (PET-MAD or PET-OMat) where that lies near the starting structure, and from the starting structure too where the guess goes far. A few collinear magnetic orders are tried wherever a moment survives, and the relaxation keeps the starting symmetry unless such an order lowers it. All this is at 0 K, for perfectly ordered crystals, without zero-point energy, spin–orbit coupling, a Hubbard U or long-range dispersion forces. VASP gives the energies, forces and stresses, and our own optimiser moves the atoms and the cell, with the stress corrected for the finite cutoff."}, "values": {"volume_Å3_per_atom": 29.66, "density_g_per_cm3": 5.05, "formation_energy_eV_per_atom": -1.345, "magnetic_order": "none"}, "structure": {"cell": {"a": 13.827, "c": 6.515}, "sites": [["Ba", "8e", 0.0201, 0.3065, 0.4567], ["Ga", "8e", 0.1422, 0.7552, 0.9555], ["Sn", "2a", 0, 0, 0], ["Se", "8e", 0.0149, 0.641, 0.9582], ["Se", "8e", 0.0944, 0.8948, 0.7518], ["Se", "8e", 0.1941, 0.791, 0.3016]], "relaxed_in": "HSE06", "starting_structure": "a measured one from the Crystallography Open Database", "before_relaxation": {"space_group": "P-42_1c", "cell": {"a": 13.607, "c": 6.509}, "sites": [["Ba", "8e", 0.0213, 0.3015, 0.4539], ["Ga", "8e", 0.1412, 0.7594, 0.9468], ["Sn", "2a", 0, 0, 0], ["Se", "8e", 0.0125, 0.6402, 0.9571], ["Se", "8e", 0.0877, 0.899, 0.7508], ["Se", "8e", 0.1962, 0.793, 0.2931]]}}, "measured": ["Measured at 153 K: a = 13.607 Å and c = 6.509 Å (Yin et al., Dalton Transactions, 2014; COD 7033349). The relaxed volume is 3.4% larger. In the measured cell, the relaxed fractional coordinates put every atom within 0.11 Å of its measured place."], "notes_on_the_results": {"notes": ["Relaxed Ba₄Ga₄SnSe₁₂: space group P-42_1c, 42 atoms in the primitive cell, 29.66 Å³ per atom, 5.05 g/cm³", "Neighbours: Ba has 8 Se at 3.32 to 3.73 Å [1 more Se at 4.30 Å]. Ga has 4 Se at 2.37 to 2.44 Å [GaSe₄ tetrahedron, angles 102 to 115°]. Sn has 4 Se at 2.54 Å [SnSe₄ tetrahedron, angles 101 to 114°]. Se1 has 1 Ga at 2.37 Å and 4 Ba at 3.32 to 3.38 Å. Se2 has 1 Ga at 2.43 Å, 1 Sn at 2.54 Å (Ga–Se–Sn 104°) and 2 Ba at 3.44 and 3.73 Å. Se3 has 2 Ga at 2.42 and 2.44 Å (108° apart) and 2 Ba at 3.41 and 3.42 Å. The shortest Ba–Ga distance is 3.87 Å, Ga–Sn 3.93 Å and Ga–Ga 3.94 Å.", "Formation energy: −1.345 eV per atom, from bcc Ba (space group Im-3m), α-Ga (space group Cmce), grey Sn (space group Fd-3m) and trigonal Se (space group P3_121).", "Magnetism: no moments.", "r²SCAN had relaxed the crystal to 29.58 Å³ per atom.", "Band gap (HSE06): no result, since the search for the band edges couldn't be completed."]}, "run_times": {"this_calculation": ["The learned potential PET-MAD, first guess at the structure, which DFT may not use (42 atoms): 18 s on 4 vCPUs (AMD EPYC).", "VASP, r²SCAN single point (42 atoms, 4 k-points, spin-polarised, light settings): 4.7 h on 4 vCPUs (Intel Xeon).", "VASP, r²SCAN single point, 3 runs (42 atoms): from 9.1 min (2 k-points) to 34 min (24 k-points) on 16 vCPUs (AMD EPYC), summing to 75 min.", "The learned potential PET-OMat, finite-difference Hessian to precondition DFT's relaxation, 2 runs (42 atoms): 11 to 12 s each on 4 vCPUs (Intel Xeon).", "VASP, r²SCAN relaxation (42 atoms, 4 k-points, 3 steps): 37 min on 16 vCPUs (AMD EPYC).", "VASP, HSE06 relaxation (42 atoms, 2 k-points, 3 steps): 60 min on 32 vCPUs (AMD EPYC).", "VASP, r²SCAN single point with band energies (42 atoms, 8 k-points, bands at 51 k-points): 93 min on 16 vCPUs (AMD EPYC).", "Together these used 106 vCPU-hours."]}}